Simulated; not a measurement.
{"material": "IrSn on InGaP₂(110)", "family": "metallic compounds on III–V and II–VI semiconductors", "design": {"semiconductor": "InGaP2", "face": "(110)", "contact": "IrSn"}, "name": "IrSn on InGaP₂(110)", "semiconductor": "InGaP2", "semiconductor_face": "(110)", "contact": "IrSn", "contact_structure": "relaxed from COD 1522618", "contact_space_group": "P6_3/mmc", "spin": "none, so any magnetic order is left out", "terminating_element": null, "segregated_element": null, "method": "Periodic cells of alternating semiconductor and contact, each with two interfaces and its own orientation of the contact, which takes the strain. The learned potential PET-MAD chose each cell's endings and arrangement. Our DFT code then relaxed all but the semiconductor's middle in r²SCAN (PAW, 480 eV). A barrier joins r²SCAN's Fermi level to the bulk's HSE06 band edges through the electrostatic potential in that middle, with spin–orbit coupling in the valence edge. It and the interface energy are means of the cell's two interfaces. The interface energy is against the bulk semiconductor and the strained contact, whose strain energy is the learned potential's, at the chemical potentials given, which are in the middle of any range that is left free, and against the pure element for any added atoms. That with no reservoir has each cell at the potentials that favour it least, of those that the two crystals allow with the difference between the two mixed elements held as given. A relaxation has settled once its forces are under 0.12 eV/Å and the next step promises under 0.03 eV, or once they are under 0.35 eV/Å and two steps have gained under 0.03 eV.", "check_against_measurements": {"summary": "This method failed its comparison with measurements on such contacts. Against 47 published barriers of cleanly laid contacts on III–V crystals, nearly all pure metals and two on an antimony-covered face, it was 0.30 eV off (root mean square), and 0.19 eV too low on average. The difference between two contacts on one crystal was 0.22 eV off, which is worse than the 0.17 eV of predicting none, though the difference between two semiconductors under one metal did beat that. These compounds, the ordered alloys and interface energies are unchecked. So these values are this method's, and aren't known to be a real contact's.", "properties": {}}, "notes": ["every interface is clean and at 0 K; the search lets the outer 3 to 4 Å of each crystal mix, which for a reactive metal can take up most or all of the contact, as that may be only 11 Å thick", "the search is short and can miss the lowest arrangement, and the barriers have no image lowering or band bending", "the k-mesh is shifted to leave out the zone's centre, so states at a band's very edge aren't sampled; a negative barrier means that the Fermi level lies in the band, and its size is rough", "VASP supplied the band edges' small steps from the k-mesh to the true extrema, and the spin–orbit shift", "the two mixed elements' chemical potentials differ as the energies of formation of InP and GaP do, or as nearly as the contact allows", "InGaP₂ is an ordered crystal, which stands for the alloy with equal parts"], "electron_barrier_eV": 0.89, "hole_barrier_eV": 0.84, "hse06_band_gap_eV": 1.73, "interface_energy_J_per_m2": 0.47, "interface_energy_with_no_reservoir_J_per_m2": 0.73, "values_are": "means over the cells", "cells_without_a_result": 0, "barrier_standard_error_eV": 0.1, "barrier_standard_error_is": "from the 0.14 eV by which such a contact's cells usually scatter", "chemical_potentials_against_the_elements_eV": {"In": -0.35, "Ga": -0.64, "P": -0.35, "Ir": -0.32, "Sn": -0.32}, "cells": [{"contact_face": "(10-10)", "contact_strains_percent": [1.4, 0.3], "area_angstrom2": 45.7, "formula": "Ga12In14Ir20P26Sn16", "electron_barrier_eV": 0.96, "hole_barrier_eV": 0.77, "interface_energy_J_per_m2": 0.32, "k_mesh": [4, 4, 1], "largest_force_eV_per_angstrom": 0.055, "relaxation_settled": true, "thickest_mixed_layer_angstrom": 0.0, "contact_atoms": 36, "contact_atoms_over_3.6_angstrom_from_the_semiconductors": 24, "structure_from_the_learned_potential": {"lattice_angstrom": [[4.002, 5.714, 0.0], [-4.002, 5.714, 0.0], [-0.043, 2.841, 41.212]], "species": ["Sn", "Sn", "Sn", "Sn", "Ir", "Ir", "Ir", "Ir", "In", "In", "P", "P", "P", "P", "Ga", "Ga", "In", "In", "P", "P", "Ga", "P", "Ga", "P", "P", "In", "P", "In", "Ga", "P", "Ga", "P", "P", "In", "P", "In", "Ga", "P", "Ga", "P", "P", "In", "P", "In", "Ga", "P", "Ga", "P", "P", "P", "In", "In", "Ga", "Ga", "P", "P", "P", "P", "In", "In", "Ir", "Ir", "Ir", "Ir", "Sn", "Sn", "Sn", "Sn", "Ir", "Ir", "Ir", "Ir", "Sn", "Sn", "Sn", "Sn", "Ir", "Ir", "Ir", "Ir", "Sn", "Sn", "Sn", "Sn", "Ir", "Ir", "Ir", "Ir"], "cartesian_positions_angstrom": [[0.017, 7.725, -16.062], [0.008, 2.009, -16.063], [2.011, 4.773, -15.04], [-1.992, 4.83, -14.762], [-0.128, 0.543, -13.737], [0.143, 6.257, -13.735], [0.102, 3.372, -13.653], [-0.087, 9.082, -13.65], [-1.993, 7.48, -12.57], [2.011, 7.873, -12.469], [0.823, 4.839, -12.065], [3.198, 4.838, -12.065], [-1.994, 6.877, -10.085], [2.008, 7.17, -9.977], [-0.093, 11.442, -9.911], [0.104, 5.729, -9.911], [-1.997, 8.489, -8.084], [2.005, 8.651, -7.965], [-0.046, 10.103, -7.97], [0.055, 4.389, -7.97], [4.002, 5.714, -6.003], [-2.001, 7.021, -6.003], [0.0, 5.714, -6.003], [2.001, 7.021, -6.003], [0.0, 10.119, -4.002], [2.001, 2.857, -4.002], [0.0, 4.406, -4.002], [-2.001, 2.857, -4.002], [4.002, 5.714, -2.001], [-2.001, 7.021, -2.001], [0.0, 5.714, -2.001], [2.001, 7.021, -2.001], [0.0, 10.119, 0.0], [2.001, 2.857, 0.0], [0.0, 4.406, 0.0], [-2.001, 2.857, 0.0], [4.002, 5.714, 2.001], [-2.001, 7.021, 2.001], [0.0, 5.714, 2.001], [2.001, 7.021, 2.001], [0.0, 10.119, 4.002], [2.001, 2.857, 4.002], [0.0, 4.406, 4.002], [-2.001, 2.857, 4.002], [4.002, 5.714, 6.003], [-2.001, 7.021, 6.003], [0.0, 5.714, 6.003], [2.001, 7.021, 6.003], [0.048, 10.1, 7.969], [-0.054, 4.388, 7.97], [-2.005, 8.649, 7.968], [1.998, 8.488, 8.084], [0.094, 11.434, 9.914], [-0.104, 5.722, 9.914], [-2.006, 7.163, 9.979], [1.997, 6.871, 10.08], [-3.192, 4.836, 12.066], [-0.817, 4.836, 12.066], [-2.004, 7.868, 12.47], [1.997, 7.479, 12.561], [-0.103, 3.367, 13.652], [0.092, 9.08, 13.651], [0.125, 0.54, 13.732], [-0.133, 6.251, 13.737], [1.998, 4.811, 14.76], [-2.006, 4.782, 15.04], [-0.009, 2.002, 16.065], [-0.014, 7.716, 16.066], [-2.013, 3.391, 17.278], [1.988, 3.423, 17.15], [-2.015, 6.284, 17.232], [1.989, 6.242, 17.108], [0.002, 4.858, 18.316], [-0.026, 10.57, 18.318], [-2.02, 7.717, 19.496], [1.981, 7.59, 19.466], [0.03, 9.104, 20.581], [-0.074, 3.391, 20.579], [-0.022, 0.533, 20.63], [-0.021, 6.246, 20.63], [-2.022, 4.861, 21.756], [1.981, 4.733, 21.706], [-0.016, 1.996, 22.896], [-0.044, 7.709, 22.896], [1.971, 3.39, 24.091], [-2.034, 3.412, 23.989], [1.969, 6.23, 23.926], [-2.032, 6.279, 24.07]]}, "structure_relaxed_in_r2scan": {"lattice_angstrom": [[4.002, 5.714, 0.0], [-4.002, 5.714, 0.0], [-0.036, 2.832, 41.217]], "species": ["Sn", "Sn", "Sn", "Sn", "Ir", "Ir", "Ir", "Ir", "In", "In", "P", "P", "P", "P", "Ga", "Ga", "In", "In", "P", "P", "Ga", "P", "Ga", "P", "P", "In", "P", "In", "Ga", "P", "Ga", "P", "P", "In", "P", "In", "Ga", "P", "Ga", "P", "P", "In", "P", "In", "Ga", "P", "Ga", "P", "P", "P", "In", "In", "Ga", "Ga", "P", "P", "P", "P", "In", "In", "Ir", "Ir", "Ir", "Ir", "Sn", "Sn", "Sn", "Sn", "Ir", "Ir", "Ir", "Ir", "Sn", "Sn", "Sn", "Sn", "Ir", "Ir", "Ir", "Ir", "Sn", "Sn", "Sn", "Sn", "Ir", "Ir", "Ir", "Ir"], "cartesian_positions_angstrom": [[0.016, 7.742, -16.074], [0.005, 2.029, -16.074], [2.01, 4.778, -15.004], [-1.993, 4.849, -14.724], [-0.141, 0.584, -13.726], [0.157, 6.297, -13.726], [0.085, 3.357, -13.653], [-0.07, 9.07, -13.652], [-1.993, 7.481, -12.567], [2.009, 7.895, -12.429], [0.814, 4.836, -12.081], [3.203, 4.836, -12.081], [-1.996, 6.866, -10.089], [2.007, 7.158, -9.962], [-0.085, 11.429, -9.914], [0.096, 5.715, -9.915], [-1.998, 8.475, -8.084], [2.004, 8.641, -7.956], [-0.047, 10.093, -7.969], [0.054, 4.38, -7.969], [4.002, 5.714, -6.003], [-2.001, 7.021, -6.003], [0.0, 5.714, -6.003], [2.001, 7.021, -6.003], [0.0, 10.119, -4.002], [2.001, 2.857, -4.002], [0.0, 4.406, -4.002], [-2.001, 2.857, -4.002], [4.002, 5.714, -2.001], [-2.001, 7.021, -2.001], [0.0, 5.714, -2.001], [2.001, 7.021, -2.001], [0.0, 10.119, 0.0], [2.001, 2.857, 0.0], [0.0, 4.406, 0.0], [-2.001, 2.857, 0.0], [4.002, 5.714, 2.001], [-2.001, 7.021, 2.001], [0.0, 5.714, 2.001], [2.001, 7.021, 2.001], [0.0, 10.119, 4.002], [2.001, 2.857, 4.002], [0.0, 4.406, 4.002], [-2.001, 2.857, 4.002], [4.002, 5.714, 6.003], [-2.001, 7.021, 6.003], [0.0, 5.714, 6.003], [2.001, 7.021, 6.003], [0.048, 10.091, 7.968], [-0.053, 4.377, 7.968], [-2.004, 8.636, 7.961], [1.998, 8.473, 8.084], [0.088, 11.422, 9.916], [-0.098, 5.709, 9.916], [-2.006, 7.157, 9.974], [1.996, 6.858, 10.084], [-3.202, 4.831, 12.083], [-0.817, 4.831, 12.082], [-2.01, 7.881, 12.45], [1.992, 7.476, 12.557], [-0.097, 3.35, 13.657], [0.079, 9.063, 13.657], [0.128, 0.574, 13.726], [-0.147, 6.286, 13.727], [1.991, 4.824, 14.732], [-2.011, 4.783, 15.009], [-0.014, 2.015, 16.075], [-0.02, 7.73, 16.074], [-2.018, 3.396, 17.268], [1.984, 3.432, 17.164], [-2.017, 6.286, 17.204], [1.984, 6.247, 17.106], [-0.0, 4.868, 18.324], [-0.034, 10.582, 18.323], [-2.022, 7.709, 19.484], [1.98, 7.605, 19.475], [0.003, 9.114, 20.585], [-0.046, 3.4, 20.586], [-0.022, 0.543, 20.632], [-0.021, 6.257, 20.632], [-2.023, 4.854, 21.756], [1.979, 4.751, 21.727], [-0.01, 2.006, 22.896], [-0.042, 7.72, 22.896], [1.975, 3.385, 24.112], [-2.027, 3.415, 24.015], [1.975, 6.241, 23.951], [-2.027, 6.29, 24.058]]}}, {"contact_face": "(10-10)", "contact_strains_percent": [1.3, 0.4], "area_angstrom2": 68.6, "formula": "Ga18In21Ir32P39Sn24", "electron_barrier_eV": 0.82, "hole_barrier_eV": 0.92, "interface_energy_J_per_m2": 0.61, "k_mesh": [4, 4, 1], "largest_force_eV_per_angstrom": 0.066, "relaxation_settled": true, "thickest_mixed_layer_angstrom": 1.3, "contact_atoms": 56, "contact_atoms_over_3.6_angstrom_from_the_semiconductors": 35, "structure_from_the_learned_potential": {"lattice_angstrom": [[4.002, 5.714, 0.0], [-8.004, 5.714, 0.0], [3.966, -2.758, 41.509]], "species": ["Sn", "Sn", "Sn", "Sn", "Sn", "Sn", "Ir", "Ir", "Ir", "Ir", "Ir", "P", "In", "In", "Ir", "P", "In", "Ir", "P", "P", "P", "Ga", "P", "Ga", "Ga", "In", "In", "In", "P", "P", "P", "Ga", "P", "Ga", "P", "Ga", "P", "P", "In", "P", "In", "P", "In", "Ga", "P", "Ga", "P", "Ga", "P", "P", "In", "P", "In", "P", "In", "Ga", "P", "Ga", "P", "Ga", "P", "P", "In", "P", "In", "P", "In", "Ga", "P", "Ga", "P", "Ga", "P", "P", "P", "In", "In", "P", "In", "Ga", "Ga", "P", "P", "Ga", "P", "In", "P", "P", "Ir", "P", "In", "In", "Ir", "Ir", "Ir", "Ir", "Ir", "Ir", "Sn", "Sn", "Sn", "Sn", "Sn", "Sn", "Ir", "Ir", "Ir", "Ir", "Ir", "Ir", "Sn", "Sn", "Sn", "Sn", "Sn", "Sn", "Ir", "Ir", "Ir", "Ir", "Ir", "Ir", "Sn", "Sn", "Sn", "Sn", "Sn", "Sn", "Ir", "Ir", "Ir", "Ir", "Ir", "Ir"], "cartesian_positions_angstrom": [[-0.171, 1.271, -16.308], [-1.593, 5.093, -16.301], [-2.812, 8.912, -16.268], [1.618, 4.094, -15.15], [0.334, 7.944, -15.108], [-4.702, 6.097, -15.142], [-4.256, 8.699, -14.029], [-6.862, 7.07, -13.993], [-0.29, 5.534, -13.926], [-2.894, 4.69, -13.801], [-1.592, 9.594, -13.563], [-3.54, 10.725, -13.27], [-0.87, 2.963, -13.248], [-2.311, 7.132, -12.757], [0.692, 7.802, -12.386], [0.941, 5.362, -12.038], [-5.846, 8.52, -11.918], [3.077, 6.271, -11.948], [-4.062, 4.208, -11.913], [1.715, 7.328, -10.271], [-2.117, 6.924, -10.143], [-3.792, 11.467, -9.933], [-5.834, 7.026, -9.87], [-0.06, 5.808, -9.889], [-3.98, 5.547, -9.883], [-2.039, 8.472, -8.102], [-1.97, 2.865, -8.047], [-5.977, 8.625, -7.935], [-3.97, 10.151, -8.012], [0.013, 4.414, -7.978], [-4.043, 4.298, -7.918], [-4.002, 5.714, -6.003], [-2.001, 7.021, -6.003], [4.002, 5.714, -6.003], [-6.003, 7.021, -6.003], [0.0, 5.714, -6.003], [2.001, 7.021, -6.003], [-4.002, 4.406, -4.002], [-2.001, 8.57, -4.002], [-4.002, 10.119, -4.002], [2.001, 2.857, -4.002], [0.0, 4.406, -4.002], [-2.001, 2.857, -4.002], [-4.002, 5.714, -2.001], [-2.001, 7.021, -2.001], [4.002, 5.714, -2.001], [-6.003, 7.021, -2.001], [0.0, 5.714, -2.001], [2.001, 7.021, -2.001], [-4.002, 4.406, 0.0], [-2.001, 8.57, 0.0], [-4.002, 10.119, 0.0], [2.001, 2.857, 0.0], [0.0, 4.406, 0.0], [-2.001, 2.857, 0.0], [-4.002, 5.714, 2.001], [-2.001, 7.021, 2.001], [4.002, 5.714, 2.001], [-6.003, 7.021, 2.001], [0.0, 5.714, 2.001], [2.001, 7.021, 2.001], [-4.002, 4.406, 4.002], [-2.001, 8.57, 4.002], [-4.002, 10.119, 4.002], [2.001, 2.857, 4.002], [0.0, 4.406, 4.002], [-2.001, 2.857, 4.002], [-4.002, 5.714, 6.003], [-2.001, 7.021, 6.003], [4.002, 5.714, 6.003], [-6.003, 7.021, 6.003], [0.0, 5.714, 6.003], [2.001, 7.021, 6.003], [-4.056, 4.322, 7.92], [0.029, 4.396, 7.951], [-5.947, 8.617, 7.939], [-1.993, 2.9, 7.981], [-3.998, 10.192, 8.105], [-2.074, 8.51, 8.108], [0.064, 5.862, 9.781], [-3.999, 5.541, 9.921], [-5.942, 6.955, 9.83], [1.978, 7.252, 10.11], [-4.027, 11.542, 10.163], [-2.056, 6.908, 10.138], [-5.827, 8.472, 11.773], [-4.09, 4.094, 11.88], [0.91, 5.46, 12.099], [1.019, 7.8, 12.168], [-3.593, 10.928, 12.632], [-2.267, 7.318, 12.743], [-0.766, 3.143, 13.1], [-1.7, 9.968, 13.487], [2.557, 6.068, 13.675], [-2.883, 4.727, 13.703], [-4.239, 8.94, 13.769], [-6.874, 7.159, 13.862], [-0.31, 5.783, 13.944], [-4.625, 6.333, 14.938], [0.412, 8.147, 14.974], [1.607, 4.009, 15.087], [-2.843, 9.014, 16.076], [-0.367, 1.279, 16.115], [-1.608, 5.117, 16.228], [0.386, 3.635, 17.365], [-0.905, 7.531, 17.21], [-6.246, 5.694, 17.147], [3.098, 4.628, 17.253], [-2.268, 2.758, 17.297], [-3.556, 6.619, 17.332], [-5.56, 8.001, 18.415], [1.086, 6.058, 18.38], [-4.305, 4.228, 18.36], [-3.549, 10.89, 19.498], [-0.982, 3.28, 19.631], [-2.17, 7.094, 19.577], [-0.229, 5.646, 20.715], [-1.578, 9.469, 20.697], [1.059, 1.85, 20.658], [2.426, 6.588, 20.668], [-2.959, 4.726, 20.68], [-4.21, 8.493, 20.683], [1.804, 4.211, 21.76], [0.436, 8.037, 21.841], [-4.99, 6.141, 21.79], [-0.238, 1.364, 22.975], [-1.615, 5.199, 22.975], [-2.883, 8.991, 22.995], [-0.921, 7.558, 24.179], [-6.251, 5.632, 24.19], [0.423, 3.785, 24.02], [-2.219, 2.795, 24.127], [-3.626, 6.622, 24.029], [3.086, 4.696, 24.087]]}, "structure_relaxed_in_r2scan": {"lattice_angstrom": [[4.002, 5.714, 0.0], [-8.004, 5.714, 0.0], [3.803, -2.804, 41.451]], "species": ["Sn", "Sn", "Sn", "Sn", "Sn", "Sn", "Ir", "Ir", "Ir", "Ir", "Ir", "P", "In", "In", "Ir", "P", "In", "Ir", "P", "P", "P", "Ga", "P", "Ga", "Ga", "In", "In", "In", "P", "P", "P", "Ga", "P", "Ga", "P", "Ga", "P", "P", "In", "P", "In", "P", "In", "Ga", "P", "Ga", "P", "Ga", "P", "P", "In", "P", "In", "P", "In", "Ga", "P", "Ga", "P", "Ga", "P", "P", "In", "P", "In", "P", "In", "Ga", "P", "Ga", "P", "Ga", "P", "P", "P", "In", "In", "P", "In", "Ga", "Ga", "P", "P", "Ga", "P", "In", "P", "P", "Ir", "P", "In", "In", "Ir", "Ir", "Ir", "Ir", "Ir", "Ir", "Sn", "Sn", "Sn", "Sn", "Sn", "Sn", "Ir", "Ir", "Ir", "Ir", "Ir", "Ir", "Sn", "Sn", "Sn", "Sn", "Sn", "Sn", "Ir", "Ir", "Ir", "Ir", "Ir", "Ir", "Sn", "Sn", "Sn", "Sn", "Sn", "Sn", "Ir", "Ir", "Ir", "Ir", "Ir", "Ir"], "cartesian_positions_angstrom": [[-0.089, 1.343, -16.339], [-1.357, 5.164, -16.19], [-2.689, 8.932, -16.255], [1.779, 4.073, -15.086], [0.431, 7.984, -15.057], [-4.467, 6.142, -15.096], [-4.088, 8.626, -13.99], [-6.788, 6.847, -14.046], [-0.002, 5.545, -13.718], [-2.644, 4.844, -13.702], [-1.528, 9.844, -13.532], [-3.655, 10.685, -13.188], [-0.751, 2.867, -13.302], [-2.067, 7.272, -12.637], [0.656, 8.067, -12.403], [0.895, 4.767, -11.776], [-5.768, 8.242, -11.975], [2.741, 6.119, -12.043], [-3.996, 4.438, -11.913], [1.496, 7.351, -10.365], [-2.147, 6.937, -10.053], [-3.951, 11.524, -10.053], [-5.922, 6.958, -9.845], [-0.134, 5.736, -9.845], [-4.016, 5.6, -9.799], [-2.075, 8.521, -8.071], [-1.99, 2.794, -8.105], [-5.997, 8.621, -7.952], [-4.026, 10.188, -8.056], [-0.028, 4.378, -7.933], [-4.032, 4.276, -7.893], [-4.002, 5.714, -6.003], [-2.001, 7.021, -6.003], [4.002, 5.714, -6.003], [-6.003, 7.021, -6.003], [0.0, 5.714, -6.003], [2.001, 7.021, -6.003], [-4.002, 4.406, -4.002], [-2.001, 8.57, -4.002], [-4.002, 10.119, -4.002], [2.001, 2.857, -4.002], [0.0, 4.406, -4.002], [-2.001, 2.857, -4.002], [-4.002, 5.714, -2.001], [-2.001, 7.021, -2.001], [4.002, 5.714, -2.001], [-6.003, 7.021, -2.001], [0.0, 5.714, -2.001], [2.001, 7.021, -2.001], [-4.002, 4.406, 0.0], [-2.001, 8.57, 0.0], [-4.002, 10.119, 0.0], [2.001, 2.857, 0.0], [0.0, 4.406, 0.0], [-2.001, 2.857, 0.0], [-4.002, 5.714, 2.001], [-2.001, 7.021, 2.001], [4.002, 5.714, 2.001], [-6.003, 7.021, 2.001], [0.0, 5.714, 2.001], [2.001, 7.021, 2.001], [-4.002, 4.406, 4.002], [-2.001, 8.57, 4.002], [-4.002, 10.119, 4.002], [2.001, 2.857, 4.002], [0.0, 4.406, 4.002], [-2.001, 2.857, 4.002], [-4.002, 5.714, 6.003], [-2.001, 7.021, 6.003], [4.002, 5.714, 6.003], [-6.003, 7.021, 6.003], [0.0, 5.714, 6.003], [2.001, 7.021, 6.003], [-4.051, 4.308, 7.914], [0.029, 4.396, 7.954], [-5.941, 8.622, 7.935], [-1.985, 2.892, 7.98], [-3.986, 10.185, 8.109], [-2.074, 8.491, 8.112], [0.088, 5.902, 9.762], [-3.972, 5.514, 9.921], [-5.93, 6.914, 9.789], [2.002, 7.252, 10.096], [-4.009, 11.521, 10.196], [-2.042, 6.89, 10.139], [-5.706, 8.33, 11.778], [-4.107, 4.075, 11.89], [0.95, 5.467, 12.119], [1.06, 7.802, 12.167], [-3.583, 10.947, 12.619], [-2.24, 7.368, 12.73], [-0.728, 3.137, 13.081], [-1.692, 9.987, 13.519], [2.573, 6.051, 13.696], [-2.837, 4.73, 13.676], [-4.216, 8.935, 13.77], [-6.862, 7.163, 13.882], [-0.356, 5.797, 13.917], [-4.57, 6.358, 14.912], [0.341, 8.176, 14.943], [1.591, 3.987, 15.074], [-2.843, 9.022, 16.104], [-0.395, 1.322, 16.122], [-1.612, 5.156, 16.239], [0.38, 3.671, 17.362], [-0.906, 7.554, 17.252], [-6.258, 5.722, 17.116], [3.09, 4.654, 17.242], [-2.305, 2.798, 17.261], [-3.579, 6.634, 17.341], [-5.582, 8.025, 18.413], [1.088, 6.079, 18.373], [-4.333, 4.262, 18.362], [-3.537, 10.89, 19.488], [-1.01, 3.28, 19.616], [-2.186, 7.097, 19.594], [-0.228, 5.642, 20.704], [-1.566, 9.475, 20.7], [1.039, 1.858, 20.66], [2.418, 6.585, 20.666], [-2.974, 4.733, 20.692], [-4.224, 8.49, 20.677], [1.793, 4.208, 21.75], [0.448, 8.034, 21.852], [-5.012, 6.147, 21.797], [-0.287, 1.387, 22.972], [-1.601, 5.171, 22.966], [-2.888, 9.03, 22.98], [-0.953, 7.549, 24.146], [-6.296, 5.701, 24.204], [0.435, 3.755, 24.02], [-2.246, 2.805, 24.202], [-3.605, 6.642, 24.006], [3.083, 4.708, 24.071]]}}], "notes_on_the_results": {"notes": ["the search could add or remove atoms at the chemical potentials given, as if from a reservoir, and the interface energy includes what that gained; had the two crystals been their only source, with pure elements left over or the alloy's proportions shifted, the same cells would give 0.73 J/m², or less if those elements reacted in turn"]}, "run_times": ["structure search with the learned potential PET-MAD, 2 runs (88 to 134 atoms): 406 to 543 s each on 16 vCPUs (AMD EPYC, Intel Xeon).", "r²SCAN relaxation in our DFT code, 2 runs (88 to 134 atoms): 60 to 339 s each on 16 vCPUs (AMD EPYC).", "r²SCAN single point in our DFT code (88 atoms): 376 s on 16 vCPUs (AMD EPYC).", "r²SCAN single point in our DFT code (134 atoms): 274 s on 16 vCPUs (AMD EPYC)."]}